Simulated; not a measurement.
{"material": "amorphous Sr₀.₈Si₀.₂O₁.₂ on monolayer MoS₂", "family": "amorphous insulators on monolayer channels", "design": {"channel": "MoS2", "host": "Sr", "guest": "Si", "share": 0.2, "nitrogen": 0}, "what": "one periodic stack of amorphous Sr₀.₈Si₀.₂O₁.₂ and monolayer MoS₂, with two interfaces", "formula": "Mo12Sr40H8O64S24Si10", "method": "A stack is periodic, with one perfect trigonal prismatic sheet of 12 formula units between the two faces of a film of the insulator. The film was melted and quenched alone by the learned potential PET-MAD, with every mass set to 25 u, and four hydrogens on each face, which extra anions balance (two H₂O in an oxide). Restraints kept it within 21 Å, the anions apart, and each hydrogen on an anion near its face. That potential, with D3's dispersion, laid the sheet on the film and set the stack's height. Then r²SCAN+rVV10 relaxed its atoms for up to about eight steps at Γ, and r²SCAN at one other k-point lined up the sheet and the film's middle by the potentials at their atoms. The insulator's edges are medians over 6 cells of the glass alone, which PET-MAD quenched and r²SCAN relaxed. They are from PBE0 with 1/ε∞ of exact exchange, in one snapshot of PET-MAD's zero-point and 300 K vibrations. The sheet is cut from the 2H crystal, as r²SCAN+rVV10 relaxes that. Its edges are the free sheet's in HSE06, each moved as spin–orbit coupling moves r²SCAN's. The code is our DFT code, but for the crystal, the spin–orbit shifts and the glass's ε∞, which are VASP's.", "check_against_measurements": {"summary": "This method failed its check, against 20 barriers for holes by photoemission on MoS₂ and WS₂ of one or more layers. A change of insulator was 1.31 eV off (root mean square), where 0.5 was allowed and predicting no change gives 1.28. The values were 1.0 eV off, and the worst, one each of TiO₂ and ZnO, 2.5 eV. Three changes of channel on silica were 0.95 eV off, against 0.57. Six conduction edges by internal photoemission were from 0.4 eV too low to 1.4 eV too high. These figures are from before hydrogen was tethered to the anions in the melt. The channel's gap, which the barrier for electrons subtracts, is unchecked, as are the density, the permittivity and the bonds.", "properties": {}}, "caveats": ["The barriers rest on the dipoles of the film's faces, which the potential and the assumed amount of hydrogen set, and the standard errors leave that out. The potential feels no long-range field, and nothing keeps a film unpolarised. So a stack's barriers are for the film's middle, between faces whose own can differ by 2 eV. An insulator that is grown on a sheet may meet it quite differently, and its screening of the sheet's gap isn't included.", "A stack has a gap if r²SCAN gives it over 0.3 eV at its one k-point. The others are averaged in, and the mean is unsound if they are the majority.", "By our own rule, a cell is partly crystallised if its cations' strongest Bragg peak is over half a perfect crystal's. Glassy ones have 0.15 to 0.4 of it, and some lie between.", "The hybrid's gaps of these glasses can miss those of real films by about 2 eV either way. Silica's is 9.9 eV against a measured 8.9 (Afanas'ev and Stesmans, 2000).", "The quick quench leaves defects in some films, such as molecules of water, or silicon with under four anions."], "this_stack": {"electron_barrier_ev": null, "hole_barrier_ev": null, "r2scan_gap_at_one_k_point_ev": 0.144}, "mean_of_all_stacks": {"electron_barrier_ev": null, "hole_barrier_ev": null, "percent_with_a_gap": 6.25}, "partly_crystallised": false, "strongest_bragg_peak_of_the_cations": 0.299, "closest_pair_across_without_hydrogen": {"atoms": "S–O", "angstrom": 2.95}, "hydrogens_on_no_anion": 0, "oxygens_with_two_or_more_hydrogens": 0, "silicons_with_under_four_anions": 0, "quench_ps": 15.0, "structure_from_learned_potential": {"lattice_angstrom": [[11.0, 0.0, 0.0], [-5.5, 9.526, 0.0], [0.0, 0.0, 26.809]], "sites_fractional": [["Mo", 0.1524, 0.6452, 0.0567], ["S", 0.818, 0.3114, 0.9993], ["S", 0.8198, 0.3093, 0.1156], ["Mo", 0.3202, 0.9772, 0.0563], ["S", 0.9825, 0.6418, 0.9997], ["S", 0.9868, 0.645, 0.1158], ["Mo", 0.1525, 0.144, 0.056], ["S", 0.8171, 0.8082, 0.9996], ["S", 0.8201, 0.8126, 0.1159], ["Mo", 0.3195, 0.4773, 0.0573], ["S", 0.9852, 0.1435, 0.9981], ["S", 0.9858, 0.1443, 0.1139], ["Mo", 0.4867, 0.8111, 0.0577], ["S", 0.154, 0.4788, 0.9986], ["S", 0.1527, 0.4792, 0.114], ["Mo", 0.4838, 0.3083, 0.0583], ["S", 0.1515, 0.9751, 0.9984], ["S", 0.1519, 0.9764, 0.1131], ["Mo", 0.6523, 0.6444, 0.059], ["S", 0.321, 0.3117, 0.9991], ["S", 0.3167, 0.3093, 0.1154], ["Mo", 0.818, 0.9765, 0.0567], ["S", 0.487, 0.6438, 0.0003], ["S", 0.4846, 0.6442, 0.1161], ["Mo", 0.6528, 0.1438, 0.0571], ["S", 0.3216, 0.8113, 0.9992], ["S", 0.3194, 0.8117, 0.1149], ["Mo", 0.82, 0.4763, 0.0588], ["S", 0.4867, 0.1453, 0.9991], ["S", 0.4853, 0.1423, 0.1145], ["Mo", 0.9838, 0.8086, 0.0571], ["S", 0.6512, 0.4744, 0.0033], ["S", 0.652, 0.4763, 0.1168], ["Mo", 0.9855, 0.3112, 0.0562], ["S", 0.6516, 0.9769, 0.9989], ["S", 0.6533, 0.978, 0.1153], ["O", 0.6919, 0.8036, 0.75], ["Si", 0.2238, 0.4782, 0.7638], ["O", 0.2818, 0.6383, 0.2937], ["O", 0.6145, 0.5117, 0.4215], ["Sr", 0.6358, 0.269, 0.3042], ["O", 0.7497, 0.9156, 0.3873], ["Sr", 0.9754, 0.5559, 0.8348], ["Sr", 0.537, 0.7107, 0.6698], ["Sr", 0.0901, 0.4405, 0.63], ["O", 0.1226, 0.6945, 0.629], ["Sr", 0.0471, 0.0672, 0.5969], ["O", 0.4629, 0.2795, 0.3666], ["Sr", 0.6298, 0.3404, 0.6116], ["O", 0.9396, 0.0833, 0.6697], ["O", 0.0877, 0.9713, 0.3575], ["O", 0.5625, 0.1125, 0.5664], ["Sr", 0.4119, 0.5376, 0.2701], ["Sr", 0.1703, 0.2359, 0.8451], ["Sr", 0.6926, 0.5783, 0.901], ["Sr", 0.3901, 0.89, 0.2792], ["O", 0.2433, 0.3409, 0.7584], ["Sr", 0.0777, 0.6818, 0.5172], ["Sr", 0.5514, 0.551, 0.7753], ["O", 0.5024, 0.1059, 0.4683], ["Sr", 0.0287, 0.4651, 0.2956], ["O", 0.7265, 0.4513, 0.5283], ["O", 0.873, 0.6775, 0.6517], ["Si", 0.3888, 0.4343, 0.6006], ["Sr", 0.6683, 0.0782, 0.4049], ["O", 0.8288, 0.4506, 0.2456], ["Sr", 0.7825, 0.8876, 0.8354], ["O", 0.3212, 0.8316, 0.7984], ["O", 0.4275, 0.5035, 0.3583], ["Si", 0.4976, 0.0165, 0.5168], ["O", 0.3696, 0.6153, 0.7466], ["O", 0.4545, 0.1369, 0.7689], ["O", 0.6096, 0.0394, 0.318], ["Sr", 0.951, 0.9793, 0.4399], ["O", 0.9957, 0.6873, 0.7607], ["O", 0.9934, 0.0648, 0.2281], ["Sr", 0.2619, 0.165, 0.7103], ["O", 0.5925, 0.9723, 0.8581], ["O", 0.3399, 0.8879, 0.529], ["O", 0.0654, 0.3452, 0.2182], ["Sr", 0.8639, 0.5969, 0.4093], ["O", 0.1535, 0.8853, 0.2715], ["Si", 0.0646, 0.2168, 0.2533], ["O", 0.5992, 0.948, 0.502], ["O", 0.3373, 0.5421, 0.6207], ["Si", 0.57, 0.2233, 0.7261], ["Sr", 0.9224, 0.8513, 0.7232], ["Sr", 0.5451, 0.9402, 0.7638], ["Sr", 0.1944, 0.3907, 0.4785], ["Sr", 0.2545, 0.9946, 0.4342], ["O", 0.8442, 0.0758, 0.5542], ["Sr", 0.9542, 0.1888, 0.7469], ["Sr", 0.8687, 0.4861, 0.7059], ["O", 0.7557, 0.8334, 0.5013], ["O", 0.1262, 0.923, 0.6611], ["O", 0.6271, 0.392, 0.728], ["O", 0.5719, 0.6567, 0.8533], ["O", 0.9171, 0.7841, 0.8743], ["Sr", 0.221, 0.7358, 0.7223], ["O", 0.1607, 0.7274, 0.8904], ["O", 0.2798, 0.2728, 0.6185], ["O", 0.2094, 0.1847, 0.451], ["Sr", 0.7832, 0.9762, 0.3017], ["O", 0.1034, 0.3973, 0.3839], ["Sr", 0.3684, 0.7108, 0.8606], ["O", 0.3113, 0.1477, 0.8696], ["Si", 0.9563, 0.3639, 0.4106], ["O", 0.4829, 0.1664, 0.6731], ["O", 0.548, 0.5045, 0.6234], ["O", 0.7037, 0.1926, 0.7296], ["O", 0.9093, 0.1493, 0.8395], ["O", 0.901, 0.2269, 0.4468], ["O", 0.6598, 0.7431, 0.2486], ["O", 0.6302, 0.8308, 0.5852], ["O", 0.8394, 0.3348, 0.6276], ["O", 0.1031, 0.4742, 0.5436], ["O", 0.182, 0.4841, 0.822], ["O", 0.4034, 0.4474, 0.5392], ["Sr", 0.2482, 0.6502, 0.3851], ["O", 0.0257, 0.8035, 0.4555], ["Sr", 0.5838, 0.7129, 0.4299], ["Sr", 0.2074, 0.2441, 0.3601], ["O", 0.8356, 0.3467, 0.3707], ["Sr", 0.3768, 0.6786, 0.5443], ["O", 0.9848, 0.217, 0.3034], ["O", 0.0108, 0.8228, 0.5738], ["O", 0.0909, 0.4586, 0.7283], ["Sr", 0.7447, 0.6603, 0.564], ["O", 0.2671, 0.8759, 0.3586], ["O", 0.0004, 0.6917, 0.3348], ["Sr", 0.8429, 0.6707, 0.2667], ["O", 0.0009, 0.5035, 0.445], ["Sr", 0.1775, 0.9226, 0.8289], ["Si", 0.0305, 0.774, 0.6292], ["Si", 0.7145, 0.9262, 0.5369], ["O", 0.357, 0.6414, 0.4581], ["O", 0.7298, 0.4244, 0.8566], ["Sr", 0.3568, 0.9589, 0.6227], ["Sr", 0.536, 0.1893, 0.8551], ["O", 0.0613, 0.0409, 0.7795], ["O", 0.232, 0.2776, 0.2649], ["Si", 0.1242, 0.8586, 0.3316], ["Sr", 0.7242, 0.084, 0.6417], ["Sr", 0.4999, 0.3314, 0.4823], ["O", 0.6636, 0.5144, 0.3241], ["Sr", 0.851, 0.3125, 0.5292], ["O", 0.4634, 0.1297, 0.2362], ["O", 0.4682, 0.8811, 0.677], ["Si", 0.5406, 0.4502, 0.3668], ["Sr", 0.2247, 0.0799, 0.2205], ["H", 0.8264, 0.4242, 0.2113], ["H", 0.6667, 0.7742, 0.2146], ["H", 0.0181, 0.3173, 0.1866], ["H", 0.5161, 0.1528, 0.2057], ["H", 0.6371, 0.9943, 0.8904], ["H", 0.9744, 0.8117, 0.9038], ["H", 0.8568, 0.1851, 0.8565], ["H", 0.1398, 0.7292, 0.9249]]}, "structure_after_r2scan": {"lattice_angstrom": [[11.0, 0.0, 0.0], [-5.5, 9.526, 0.0], [0.0, 0.0, 26.809]], "sites_fractional": [["Mo", 0.1036, 0.6324, 0.0549], ["S", 0.7691, 0.2984, 0.9971], ["S", 0.7706, 0.2976, 0.1142], ["Mo", 0.2703, 0.9653, 0.055], ["S", 0.9351, 0.631, 0.9976], ["S", 0.9371, 0.6316, 0.114], ["Mo", 0.1023, 0.1314, 0.0553], ["S", 0.7684, 0.7976, 0.9977], ["S", 0.7699, 0.7986, 0.1145], ["Mo", 0.2697, 0.4645, 0.0554], ["S", 0.9356, 0.131, 0.9969], ["S", 0.9366, 0.1324, 0.1134], ["Mo", 0.4365, 0.7983, 0.0559], ["S", 0.1037, 0.4652, 0.9965], ["S", 0.104, 0.4671, 0.1126], ["Mo", 0.4333, 0.2952, 0.0557], ["S", 0.1031, 0.9649, 0.9969], ["S", 0.1036, 0.9655, 0.1136], ["Mo", 0.6022, 0.632, 0.0565], ["S", 0.2688, 0.2968, 0.9966], ["S", 0.2677, 0.2969, 0.114], ["Mo", 0.7701, 0.965, 0.0559], ["S", 0.437, 0.6321, 0.9974], ["S", 0.435, 0.631, 0.1144], ["Mo", 0.6025, 0.1323, 0.0559], ["S", 0.2719, 0.7996, 0.9972], ["S", 0.2694, 0.7984, 0.1137], ["Mo", 0.7696, 0.4636, 0.0563], ["S", 0.4355, 0.1313, 0.9962], ["S", 0.4348, 0.1305, 0.1137], ["Mo", 0.9357, 0.7982, 0.0559], ["S", 0.6001, 0.4626, 0.9994], ["S", 0.6014, 0.4631, 0.1144], ["Mo", 0.9367, 0.2987, 0.0551], ["S", 0.6033, 0.9655, 0.9977], ["S", 0.6033, 0.9654, 0.1141], ["O", 0.7085, 0.8021, 0.7532], ["Si", 0.244, 0.4779, 0.7661], ["O", 0.2953, 0.6356, 0.2867], ["O", 0.6237, 0.5128, 0.4165], ["Sr", 0.6379, 0.2636, 0.3069], ["O", 0.7711, 0.9238, 0.3924], ["Sr", 0.9813, 0.4934, 0.8302], ["Sr", 0.5608, 0.7142, 0.6706], ["Sr", 0.1128, 0.4606, 0.6293], ["O", 0.1458, 0.701, 0.6404], ["Sr", 0.074, 0.0738, 0.6008], ["O", 0.4562, 0.2754, 0.3662], ["Sr", 0.6414, 0.3439, 0.6167], ["O", 0.9502, 0.0765, 0.6724], ["O", 0.1184, 0.9908, 0.3352], ["O", 0.5874, 0.1265, 0.567], ["Sr", 0.4334, 0.5397, 0.2679], ["Sr", 0.1918, 0.2225, 0.8442], ["Sr", 0.7261, 0.5629, 0.8992], ["Sr", 0.4021, 0.8857, 0.2735], ["O", 0.2709, 0.3472, 0.7566], ["Sr", 0.1239, 0.7175, 0.5085], ["Sr", 0.5598, 0.5323, 0.774], ["O", 0.5076, 0.1042, 0.4691], ["Sr", 0.0383, 0.4776, 0.2951], ["O", 0.7323, 0.4563, 0.5308], ["O", 0.9, 0.6943, 0.653], ["Si", 0.4077, 0.4379, 0.6008], ["Sr", 0.6872, 0.0863, 0.4082], ["O", 0.8232, 0.4342, 0.2449], ["Sr", 0.7903, 0.8758, 0.8391], ["O", 0.3696, 0.8813, 0.8017], ["O", 0.4219, 0.503, 0.3594], ["Si", 0.5177, 0.0247, 0.5187], ["O", 0.3873, 0.6259, 0.7554], ["O", 0.4841, 0.2244, 0.7751], ["O", 0.6135, 0.0326, 0.3211], ["Sr", 0.9684, 0.0033, 0.4502], ["O", 0.0219, 0.6865, 0.7696], ["O", 0.9917, 0.0704, 0.2247], ["Sr", 0.2852, 0.1627, 0.7136], ["O", 0.6142, 0.9564, 0.8638], ["O", 0.3689, 0.8922, 0.5362], ["O", 0.0448, 0.3417, 0.2132], ["Sr", 0.8807, 0.6222, 0.41], ["O", 0.1527, 0.8498, 0.2601], ["Si", 0.0623, 0.2243, 0.2491], ["O", 0.6266, 0.9639, 0.5027], ["O", 0.3547, 0.542, 0.6237], ["Si", 0.5992, 0.2551, 0.7312], ["Sr", 0.9391, 0.8551, 0.7248], ["Sr", 0.5881, 0.9522, 0.7624], ["Sr", 0.2068, 0.4049, 0.477], ["Sr", 0.2844, 0.0316, 0.4147], ["O", 0.875, 0.082, 0.5531], ["Sr", 0.9806, 0.192, 0.7479], ["Sr", 0.9069, 0.5064, 0.7035], ["O", 0.7688, 0.8318, 0.5054], ["O", 0.1518, 0.9351, 0.6632], ["O", 0.6687, 0.422, 0.7174], ["O", 0.5899, 0.6332, 0.8544], ["O", 0.9305, 0.7986, 0.8865], ["Sr", 0.2526, 0.7499, 0.7286], ["O", 0.1569, 0.6773, 0.8846], ["O", 0.312, 0.2752, 0.6203], ["O", 0.2123, 0.1978, 0.4442], ["Sr", 0.797, 0.9773, 0.3057], ["O", 0.1103, 0.4245, 0.382], ["Sr", 0.3907, 0.7065, 0.8544], ["O", 0.3044, 0.1095, 0.8819], ["Si", 0.9635, 0.3822, 0.4113], ["O", 0.5078, 0.1664, 0.6819], ["O", 0.5713, 0.5174, 0.62], ["O", 0.7217, 0.2132, 0.7435], ["O", 0.9282, 0.1454, 0.8393], ["O", 0.92, 0.2444, 0.4464], ["O", 0.6739, 0.755, 0.2472], ["O", 0.6503, 0.8494, 0.5885], ["O", 0.8605, 0.3435, 0.6284], ["O", 0.129, 0.5037, 0.5435], ["O", 0.1988, 0.4681, 0.8247], ["O", 0.407, 0.4469, 0.5392], ["Sr", 0.2979, 0.6604, 0.3774], ["O", 0.0583, 0.8388, 0.4486], ["Sr", 0.6056, 0.7198, 0.435], ["Sr", 0.1991, 0.2571, 0.3563], ["O", 0.839, 0.3563, 0.3718], ["Sr", 0.3991, 0.6831, 0.5465], ["O", 0.9902, 0.2239, 0.3015], ["O", 0.0485, 0.8288, 0.5748], ["O", 0.111, 0.4618, 0.7321], ["Sr", 0.7763, 0.6697, 0.5679], ["O", 0.2635, 0.8594, 0.3499], ["O", 0.987, 0.6963, 0.3304], ["Sr", 0.832, 0.6546, 0.2623], ["O", 0.9965, 0.5129, 0.4486], ["Sr", 0.1619, 0.8838, 0.8347], ["Si", 0.0601, 0.7851, 0.6319], ["Si", 0.7356, 0.9351, 0.5389], ["O", 0.3755, 0.6546, 0.4587], ["O", 0.7472, 0.3838, 0.8657], ["Sr", 0.3844, 0.9669, 0.6263], ["Sr", 0.5294, 0.1512, 0.8535], ["O", 0.0872, 0.0404, 0.7812], ["O", 0.2316, 0.2931, 0.2575], ["Si", 0.1274, 0.8503, 0.3207], ["Sr", 0.7482, 0.0921, 0.6395], ["Sr", 0.5172, 0.3409, 0.4843], ["O", 0.6373, 0.5029, 0.3153], ["Sr", 0.8714, 0.3388, 0.5294], ["O", 0.4627, 0.1281, 0.2373], ["O", 0.4951, 0.8863, 0.6807], ["Si", 0.5348, 0.447, 0.3646], ["Sr", 0.2166, 0.0723, 0.2298], ["H", 0.824, 0.4021, 0.2117], ["H", 0.6992, 0.8072, 0.2163], ["H", 0.9563, 0.2978, 0.1958], ["H", 0.5162, 0.1656, 0.2071], ["H", 0.6582, 0.9868, 0.896], ["H", 0.9823, 0.8512, 0.9154], ["H", 0.8694, 0.1723, 0.8573], ["H", 0.1297, 0.6835, 0.9181]]}, "definitions": "The barrier for holes is the channel's valence edge less the insulator's, and that for electrons is the insulator's conduction edge less the channel's. By our own rule, the glass's valence edge passes over one filled level for every 20 anions, which in oxides usually puts it 0.2 to 0.7 eV under the highest, and with nitrogen can put it further. Its conduction edge passes over up to as many empty levels that are spread over fewer than ten atoms.", "notes_on_the_results": {"why_null": "Most of this design's stacks have no gap, so charge can cross their interfaces and pin the line-up. The mean barriers are left null, as are those of each stack with no gap."}, "run_times": ["r²SCAN and HSE06 on the channel in our DFT code, 2 runs (3 to 12 atoms): 8 to 30 s each on 16 vCPUs (AMD EPYC, Intel Xeon).", "melt, quench and vibrations of the glass with PET-MAD, 6 runs (99 atoms): 1,245 to 2,985 s each on 4 vCPUs (AMD EPYC).", "r²SCAN relaxation of the glass in our DFT code, 6 runs (99 atoms): 154 to 745 s each on 16 vCPUs (AMD EPYC, Intel Xeon).", "levels of the glass in our DFT code, once with HSE06 and twice with dielectric-dependent PBE0, 6 runs (99 atoms): 181 to 401 s each on 16 vCPUs (AMD EPYC, Intel Xeon).", "melt and quench of the film with PET-MAD, 16 runs (122 atoms): 2,081 to 2,317 s each on 4 vCPUs (AMD EPYC).", "relaxation of the sheet on the film with PET-MAD and D3, 16 runs (158 atoms): 270 to 605 s each on 4 vCPUs (AMD EPYC, Intel Xeon).", "r²SCAN+rVV10 relaxation of the stack in our DFT code, 16 runs (158 atoms): 66 to 121 s each on 16 vCPUs (AMD EPYC, Intel Xeon)."]}